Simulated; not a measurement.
{"molecule": "ScCl3(py)", "what": "How trichloro(pyridine)scandium ionises, takes up an electron and breaks into ions, in the gas", "formula": "C5H5Cl3NSc", "ligands": {"py": "pyridine"}, "about": "Each species is calculated as one molecule in vacuum, in its lowest form found. Molecules are chosen to fill series, and some have never been made.", "series": ["The ions of MCl3(py), in the gas", "The ions of ScCl3L (L neutral), in the gas", "Ions by the loss of Cl from MCl3(py), in the gas", "Ions by the loss of Cl from ScCl3L (L neutral), in the gas", "Ions by the loss of py from MCl3(py), in the gas", "Ions by the loss of L from ScCl3L (L neutral), in the gas"], "method": {"program": "PySCF 2.15.1, with density fitting. Our own code converges most of its orbitals, by direct minimisation, moves the atoms, and does some of its sums in a faster order.", "structures": "Relaxed in ωB97X-D3(BJ) and def2-TZVP (def2-SVP on C and H past 12 atoms), with core potentials beyond Kr, and with diffuse s and p functions for an anion. Differences of its forces gave the harmonic vibrations. Hirshfeld's charges and spins rest on spherical, spin-restricted Hartree–Fock atoms in their ground configurations, with fractional fillings.", "search": "A neutral's shapes, conformers and spins were searched with the learned potential OrbMol-v2, and then with DFT. Each ion was relaxed in its likely spins, first in def2-SVP, from the neutral's structure, from forms that the potential proposed and, with up to 8 atoms, from stretched and bent ones. It's the lowest form that any start reached, even if its bonds changed. Other isomers weren't searched for, and may lie lower. For ScCl2(py), a low form with other bonds that the search had passed over was then tried in ωB97M-V. Whatever its spin, such a further form is given only if, with the shared terms, it's over 0.05 eV below the first in ωB97M-V, and below it in another functional too.", "energies": "Differences of single points on those structures, with all electrons and scalar relativity (X2C), in x2c-TZVPPall with diffuse s, p and d functions (on H, x2c-TZVPall with a diffuse s). Each electronic state is the lowest found in ωB97X-D3(BJ), and the other methods start from it. Open shells are unrestricted, and so is a singlet where that was found to lower it. The main method is ωB97M-V, whose VV10 term is added after convergence, and B2GP-PLYP is a double hybrid. Each species has the spin that is lowest in ωB97M-V, unless all three other functionals put another lower. PBE0, and r²SCAN more so, tend to spread a hole or an extra electron too widely, which makes such ions too stable. An anion counts only if it holds its electron, in ωB97M-V and at its own structure, since the energy of one that doesn't depends on the basis.", "shared_terms": "Every method's value includes the same spin–orbit shift, from two-component X2C with Boettger's screening, in a split-valence basis, with 30% exact and 70% non-collinear Slater exchange, whose spin part is scaled where a transition metal's spin would otherwise change. In tests that scaling itself lowered a state by up to 0.14 eV (2% of an ionisation energy), and which states had it isn't recorded. The shift can also miss much of a degenerate level's lowering, which matters most in small radicals of heavy metals. Adiabatic values and thresholds are for 0 K, with the same unscaled zero-point energies. Vertical ones have none. An affinity is positive where the anion lies below the neutral.", "neutrals_whose_search_was_refined_in_PBE0-D3(BJ)_in_dft": ["ScCl3(py)", "ScCl3", "pyridine"]}, "checks_against_measurements": ["On 24 measured vertical ionisation energies of transition metals' compounds (d⁰ and d¹⁰ halides and oxides, metallocenes and two carbonyls), ωB97M-V is off by a mean of 0.22 eV (2.3%), which passes the limit of 5% that was set beforehand, as do its trends. It had no case like this one, so this counts as unchecked.", "On 23 measured adiabatic ionisation energies of transition metals' compounds (small oxides, carbonyls, Cp compounds and three monofluorides), ωB97M-V is off by a mean of 0.22 eV (2.9%), which passes the limit of 5% that was set beforehand, as do its trends. It had no case like this one, so this counts as unchecked.", "On 36 measured adiabatic electron affinities of transition metals' compounds (mostly oxides and carbonyls, with only two halides), ωB97M-V is off by a mean of 0.20 eV (9.8%), which passes the limit of 12% that was set beforehand, as do its trends. It had no case like this one, so this counts as unchecked.", "On 14 measured vertical detachment energies (two thirds of them of metal halides' closed-shell anions), ωB97M-V is off by a mean of 0.13 eV (2.7%), but that is too few to judge. It gave no value for 1 more. Its mean signed error is -2.0%, and its largest is 0.22 eV. Its differences between related molecules are 17% off, and 5 of the 5 that are clearly not zero have the right sign. The other methods' mean errors are PBE0-D3(BJ) 11.1% on 14, r²SCAN-D4 15.0% on 14, B2GP-PLYP-D3(BJ) 5.4% on 14, CCSD(T) 1.2% on 14.", "On 16 measured thresholds of dissociative ionisation (of halomethanes, three hydrides and three carbonyls), ωB97M-V is off by a mean of 0.25 eV (2.1%), which passes the limit of 3% that was set beforehand, as do its trends. It had no case like this one, so this counts as unchecked.", "Vertical affinities and the other thresholds have no check of their own."], "check_of_the_search": "120 of these molecules, of up to 25 atoms, were drawn at random and calculated again from other starts, with twice the search. Of 63 main-group ones, 59 kept their ionisation energies and adiabatic affinity within 0.05 eV (about 0.5% of an ionisation energy), and in 1 a value changed by over 0.2 eV or only one search found the ion. Of 57 with a transition metal, 54 kept their ionisation energies and adiabatic affinity within 0.05 eV (about 0.5% of an ionisation energy), and in none a value changed by over 0.2 eV or only one search found the ion.", "check_in_a_second_code": "Psi4 1.11 repeated ωB97M-V's single points for 56 small molecules drawn at random, from its own first guess and with no search for the electronic state. Of 99 adiabatic ionisation energies and affinities, 88 agree within 0.02 eV (about 0.2% of an ionisation energy, or 1% of an affinity), and 9 differ by over 0.1 eV. In 8 of those Psi4's total energies are the higher, as they would be if it stopped in a higher state. The median difference is 0.3 meV. ", "doubts": ["Some of these results are doubtful; see the notes after them."], "ionisation": {"vertical_ionisation_energy": {"eV": {"ωB97M-V": 10.64, "PBE0-D3(BJ)": 10.07, "r²SCAN-D4": 9.74, "B2GP-PLYP-D3(BJ)": 10.52}, "agreement": "They agree on its sign, and span 0.90 eV (8% of ωB97M-V's).", "of_which_eV": {"spin–orbit": -0.01}}, "adiabatic_ionisation_energy": {"eV": {"ωB97M-V": 9.74, "PBE0-D3(BJ)": 9.53, "r²SCAN-D4": 9.51, "B2GP-PLYP-D3(BJ)": 9.73}, "agreement": "They agree on its sign, and span 0.23 eV (2% of ωB97M-V's).", "of_which_eV": {"zero-point": -0.01, "spin–orbit": 0.0}}, "the_ion's_relaxation_from_the_neutral's_structure_in_ωB97M-V_eV": -0.89, "the_orbital_that_is_emptied_in_ωB97M-V": {"percent_on": {"Cl 3p": 100}, "rms_radius_Å": 2.5, "without_that_electron_it_is_a": "doublet"}}, "attachment": {"vertical_electron_affinity": {"eV": {"ωB97M-V": 0.93, "PBE0-D3(BJ)": 1.11, "r²SCAN-D4": 1.2, "B2GP-PLYP-D3(BJ)": 0.85}, "agreement": "They agree on its sign, and span 0.35 eV (38% of ωB97M-V's).", "of_which_eV": {"spin–orbit": 0.0}}, "adiabatic_electron_affinity": {"eV": {"ωB97M-V": 1.46, "PBE0-D3(BJ)": 1.56, "r²SCAN-D4": 1.64, "B2GP-PLYP-D3(BJ)": 1.35}, "agreement": "They agree on its sign, and span 0.29 eV (20% of ωB97M-V's).", "of_which_eV": {"zero-point": 0.12, "spin–orbit": 0.0}}, "anion's_vertical_detachment_energy": {"eV": {"ωB97M-V": 1.8, "PBE0-D3(BJ)": 1.9, "r²SCAN-D4": 1.94, "B2GP-PLYP-D3(BJ)": 1.67}, "agreement": "They agree on its sign, and span 0.27 eV (15% of ωB97M-V's).", "of_which_eV": {"spin–orbit": 0.0}}, "the_ion's_relaxation_from_the_neutral's_structure_in_ωB97M-V_eV": -0.41, "the_extra_electron's_orbital_in_the_relaxed_anion_in_ωB97M-V": {"percent_on": {"C 2p": 70, "N 2p": 20, "Sc 3d": 5, "beyond the free atoms' filled and partly filled shells": 4}, "rms_radius_Å": 2.1, "without_that_electron_it_is_a": "singlet"}}, "breaking": {"a_threshold_is": "The least energy that an electron has to bring, for two parts at rest in their lowest forms. An ion can appear later than that, since no barrier or rate of breaking is calculated, and attachment happens only at the molecule's resonances, which aren't calculated either. A negative threshold means that the step gives out energy. To break a bond into neutrals or an ion pair, an electron usually has to excite the molecule first, which can take several eV more than the energy given. Only the breaks that are listed were calculated, and another, such as one within a ligand or the loss of H2 or HX, may need less.", "breaks": [{"parts": [{"species": "ScCl2(py)", "name": "dichloro(pyridine)scandium", "spins": {"ScCl2(py)": "doublet", "ScCl2(py)⁺": "singlet", "ScCl2(py)⁻": "triplet"}, "in_ωB97M-V_eV": {"adiabatic ionisation energy": 5.81, "adiabatic electron affinity": 1.22}}, {"species": "Cl", "name": "chlorine atom", "spins": {"Cl": "doublet", "Cl⁺": "triplet", "Cl⁻": "singlet"}, "in_ωB97M-V_eV": {"adiabatic ionisation energy": 12.99, "adiabatic electron affinity": 3.59}}], "thresholds": [{"bond dissociation energy at 0 K": "ScCl3(py) → ScCl2(py) + Cl", "eV": {"ωB97M-V": 5.2, "PBE0-D3(BJ)": 5.2, "r²SCAN-D4": 5.31, "B2GP-PLYP-D3(BJ)": 5.37}, "agreement": "They agree on its sign, and span 0.17 eV (3% of ωB97M-V's).", "of_which_eV": {"zero-point": -0.05, "spin–orbit": -0.04}}, {"dissociative ionisation": "e⁻ + ScCl3(py) → ScCl2(py)⁺ + Cl + 2 e⁻", "eV": {"ωB97M-V": 11.01, "PBE0-D3(BJ)": 10.93, "r²SCAN-D4": 11.01, "B2GP-PLYP-D3(BJ)": 11.03}, "agreement": "They agree on its sign, and span 0.10 eV (1% of ωB97M-V's).", "of_which_eV": {"zero-point": -0.04, "spin–orbit": -0.04}, "dissociation_energy_of_ScCl3(py)⁺_into_these_in_ωB97M-V_eV": 1.26}, {"dissociative ionisation": "e⁻ + ScCl3(py) → ScCl2(py) + Cl⁺ + 2 e⁻", "eV": {"ωB97M-V": 18.18, "PBE0-D3(BJ)": 18.18, "r²SCAN-D4": 18.33, "B2GP-PLYP-D3(BJ)": 18.25}, "agreement": "They agree on its sign, and span 0.15 eV (1% of ωB97M-V's).", "of_which_eV": {"zero-point": -0.05, "spin–orbit": -0.01}, "dissociation_energy_of_ScCl3(py)⁺_into_these_in_ωB97M-V_eV": 8.44}, {"dissociative attachment": "e⁻ + ScCl3(py) → ScCl2(py)⁻ + Cl", "eV": {"ωB97M-V": 3.97, "PBE0-D3(BJ)": 3.84, "r²SCAN-D4": 3.85, "B2GP-PLYP-D3(BJ)": 4.22}, "agreement": "They agree on its sign, and span 0.38 eV (10% of ωB97M-V's).", "of_which_eV": {"zero-point": -0.17, "spin–orbit": -0.04}, "dissociation_energy_of_ScCl3(py)⁻_into_these_in_ωB97M-V_eV": 5.43}, {"dissociative attachment": "e⁻ + ScCl3(py) → ScCl2(py) + Cl⁻", "eV": {"ωB97M-V": 1.61, "PBE0-D3(BJ)": 1.68, "r²SCAN-D4": 1.74, "B2GP-PLYP-D3(BJ)": 1.86}, "agreement": "They agree on its sign, and span 0.25 eV (16% of ωB97M-V's).", "of_which_eV": {"zero-point": -0.05, "spin–orbit": 0.0}, "dissociation_energy_of_ScCl3(py)⁻_into_these_in_ωB97M-V_eV": 3.07}, {"ion pair": "e⁻ + ScCl3(py) → ScCl2(py)⁺ + Cl⁻ + e⁻", "eV": {"ωB97M-V": 7.42, "PBE0-D3(BJ)": 7.41, "r²SCAN-D4": 7.44, "B2GP-PLYP-D3(BJ)": 7.52}, "agreement": "They agree on its sign, and span 0.11 eV (1% of ωB97M-V's).", "of_which_eV": {"zero-point": -0.04, "spin–orbit": 0.0}}]}, {"parts": [{"species": "ScCl3", "name": "scandium trichloride", "spins": {"ScCl3": "singlet", "ScCl3⁺": "doublet", "ScCl3⁻": "doublet"}, "in_ωB97M-V_eV": {"adiabatic ionisation energy": 10.93, "adiabatic electron affinity": 1.92}}, {"species": "pyridine", "name": "pyridine", "spins": {"pyridine": "singlet", "pyridine⁺": "doublet"}, "in_ωB97M-V_eV": {"adiabatic ionisation energy": 9.12}, "notes": ["No form of pyridine⁻ was found that holds its electron and lies less than 1 eV above pyridine, in ωB97X-D3(BJ) and without zero-point energy."]}], "thresholds": [{"bond dissociation energy at 0 K": "ScCl3(py) → ScCl3 + pyridine", "eV": {"ωB97M-V": 1.72, "PBE0-D3(BJ)": 1.72, "r²SCAN-D4": 1.71, "B2GP-PLYP-D3(BJ)": 1.85}, "agreement": "They agree on its sign, and span 0.14 eV (8% of ωB97M-V's).", "of_which_eV": {"zero-point": -0.07, "spin–orbit": 0.0}}, {"dissociative ionisation": "e⁻ + ScCl3(py) → ScCl3⁺ + pyridine + 2 e⁻", "eV": {"ωB97M-V": 12.65, "PBE0-D3(BJ)": 12.45, "r²SCAN-D4": 12.37, "B2GP-PLYP-D3(BJ)": 12.8}, "agreement": "They agree on its sign, and span 0.43 eV (3% of ωB97M-V's).", "of_which_eV": {"zero-point": -0.07, "spin–orbit": 0.0}, "dissociation_energy_of_ScCl3(py)⁺_into_these_in_ωB97M-V_eV": 2.9}, {"dissociative ionisation": "e⁻ + ScCl3(py) → ScCl3 + pyridine⁺ + 2 e⁻", "eV": {"ωB97M-V": 10.84, "PBE0-D3(BJ)": 10.66, "r²SCAN-D4": 10.53, "B2GP-PLYP-D3(BJ)": 10.98}, "agreement": "They agree on its sign, and span 0.45 eV (4% of ωB97M-V's).", "of_which_eV": {"zero-point": -0.12, "spin–orbit": 0.0}, "dissociation_energy_of_ScCl3(py)⁺_into_these_in_ωB97M-V_eV": 1.09}, {"dissociative attachment": "e⁻ + ScCl3(py) → ScCl3⁻ + pyridine", "eV": {"ωB97M-V": -0.21, "PBE0-D3(BJ)": -0.14, "r²SCAN-D4": -0.12, "B2GP-PLYP-D3(BJ)": 0.06}, "agreement": "They disagree on its sign, and span 0.27 eV (129% of ωB97M-V's).", "of_which_eV": {"zero-point": -0.09, "spin–orbit": 0.0}, "dissociation_energy_of_ScCl3(py)⁻_into_these_in_ωB97M-V_eV": 1.25}, {"ion pair": "e⁻ + ScCl3(py) → ScCl3⁻ + pyridine⁺ + e⁻", "eV": {"ωB97M-V": 8.91, "PBE0-D3(BJ)": 8.8, "r²SCAN-D4": 8.7, "B2GP-PLYP-D3(BJ)": 9.19}, "agreement": "They agree on its sign, and span 0.49 eV (5% of ωB97M-V's).", "of_which_eV": {"zero-point": -0.14, "spin–orbit": 0.0}}]}], "notes": ["In ωB97M-V the lowest dissociative ionisation here is e⁻ + ScCl3(py) → ScCl3 + pyridine⁺ + 2 e⁻, at 10.84 eV. It's the lowest in the other methods too.", "In ωB97M-V the lowest dissociative attachment here is e⁻ + ScCl3(py) → ScCl3⁻ + pyridine, at -0.21 eV. It's the lowest in the other methods too."]}, "structures": [{"species": "ScCl3(py)", "spin": "singlet", "in_ωB97X-D3(BJ)": {"parts": [{"part": "Sc", "count": 1, "Hirshfeld_charge_e": 0.47}, {"part": "Cl", "count": 3, "distances_Å": {"Sc–Cl": 2.307}, "Hirshfeld_charge_e": -0.27}, {"part": "py", "count": 1, "distances_Å": {"Sc–N": 2.225}, "Hirshfeld_charge_e": 0.35}], "angles_degrees": {"Cl–Sc–Cl": [114, 118], "Cl–Sc–N": [100]}, "zero_point_energy_eV": 2.605, "atoms_Å": "Sc 0.000 0.000 0.000; Cl 0.487 -1.578 -1.610; Cl -0.004 -0.653 2.204; Cl -1.534 1.633 -0.509; C 1.952 2.230 0.818; C 3.075 3.044 0.890; C 4.151 2.774 0.044; C 4.065 1.701 -0.843; C 2.906 0.933 -0.854; N 1.875 1.198 -0.038; H 1.081 2.397 1.458; H 3.100 3.874 1.599; H 5.050 3.395 0.076; H 4.885 1.455 -1.522; H 2.780 0.081 -1.526"}}, {"species": "ScCl3(py)⁺", "spin": "doublet", "⟨S²⟩_in_ωB97M-V": 0.76, "starts_relaxed": {"by the learned potential": 20, "by DFT": 2}, "in_ωB97X-D3(BJ)": {"parts": [{"part": "Sc", "count": 1, "Hirshfeld_charge_e": 0.65, "Hirshfeld_spin": 0.01}, {"part": "Cl", "count": 1, "distances_Å": {"Sc–Cl": 2.234}, "Hirshfeld_charge_e": -0.17, "Hirshfeld_spin": 0.0}, {"part": "Cl", "count": 2, "distances_Å": {"Sc–Cl": 2.385}, "Hirshfeld_charge_e": 0.02, "Hirshfeld_spin": 0.5}, {"part": "py", "count": 1, "distances_Å": {"Sc–N": 2.159}, "Hirshfeld_charge_e": 0.48, "Hirshfeld_spin": 0.0}], "angles_degrees": {"Cl–Sc–Cl": [67, 126, 127], "Cl–Sc–N": [110, 111]}, "zero_point_energy_eV": 2.597, "atoms_Å": "Sc 0.000 0.000 0.000; Cl 0.270 -1.629 -1.505; Cl -0.943 -0.225 2.180; Cl -1.954 1.329 0.318; C 1.809 2.265 0.934; C 2.908 3.105 1.026; C 3.998 2.877 0.181; C 3.951 1.817 -0.727; C 2.819 1.016 -0.762; N 1.768 1.239 0.056; H 0.931 2.403 1.574; H 2.907 3.924 1.748; H 4.878 3.523 0.231; H 4.783 1.608 -1.403; H 2.733 0.173 -1.453"}}, {"species": "ScCl3(py)⁻", "spin": "doublet", "⟨S²⟩_in_ωB97M-V": 0.77, "starts_relaxed": {"by the learned potential": 20, "by DFT": 3}, "in_ωB97X-D3(BJ)": {"parts": [{"part": "Sc", "count": 1, "Hirshfeld_charge_e": 0.43, "Hirshfeld_spin": 0.09}, {"part": "Cl", "count": 3, "distances_Å": {"Sc–Cl": 2.356}, "Hirshfeld_charge_e": -0.33, "Hirshfeld_spin": 0.0}, {"part": "py", "count": 1, "distances_Å": {"Sc–N": 2.063}, "Hirshfeld_charge_e": -0.42, "Hirshfeld_spin": 0.9}], "angles_degrees": {"Cl–Sc–Cl": [110, 112, 114], "Cl–Sc–N": [106, 108]}, "zero_point_energy_eV": 2.487, "atoms_Å": "Sc 0.000 0.000 0.000; Cl 1.431 -0.553 1.788; Cl 0.949 1.507 -1.540; Cl -2.074 0.813 0.758; C -0.126 -3.024 -0.510; C -0.445 -4.175 -1.182; C -1.026 -4.126 -2.481; C -1.240 -2.828 -3.024; C -0.901 -1.706 -2.315; N -0.344 -1.751 -1.036; H 0.326 -3.047 0.485; H -0.240 -5.135 -0.696; H -1.288 -5.033 -3.031; H -1.676 -2.704 -4.021; H -1.049 -0.704 -2.729"}}], "notes_on_the_results": {"doubts": ["The methods disagree on the form of ScCl2(py): another is lower in r²SCAN-D4, by up to 0.16 eV.", "The singlet of ScCl2(py)⁻ lies too close to its triplet to be sure of its spin."]}, "run_times": ["ωB97X-D3(BJ) relaxations of a neutral species, with its vibrations, and its single points in four functionals and with spin–orbit coupling, and its ions at that structure, its Hartree–Fock orbitals and its dipole in small fields, in PySCF, 3 runs (14 to 15 atoms): 671 to 2,443 s each on 8 vCPUs (AMD EPYC).", "search over the ions' shapes, conformers and spins, with the learned potential OrbMol-v2, 4 runs (4 to 15 atoms): 29 to 61 s each on 4 vCPUs (AMD EPYC).", "ωB97X-D3(BJ) relaxations of a cation, with its vibrations, and its single points in four functionals and with spin–orbit coupling, in PySCF, 2 runs (14 to 15 atoms): 770 to 1,642 s each on 8 vCPUs (AMD EPYC, Intel Xeon).", "ωB97X-D3(BJ) relaxations of an anion, with its vibrations, and its single points in four functionals and with spin–orbit coupling, in PySCF, 2 runs (14 to 15 atoms): 2,288 to 2,368 s each on 8 vCPUs (AMD EPYC).", "search over shapes, conformers and spins, with the learned potential OrbMol-v2 (14 atoms): 56 s on 4 vCPUs (AMD EPYC).", "ωB97X-D3(BJ) relaxations of a neutral species, with its vibrations, and its single points in four functionals and with spin–orbit coupling, and its ions at that structure, its Hartree–Fock orbitals and its dipole in small fields, in PySCF, 3 runs (1 to 11 atoms): 20 to 590 s each on 4 vCPUs (AMD EPYC, Intel Xeon).", "ωB97X-D3(BJ) relaxations of a cation, with its vibrations, and its single points in four functionals and with spin–orbit coupling, in PySCF, 3 runs (1 to 11 atoms): 14 to 1,861 s each on 4 vCPUs (AMD EPYC, Intel Xeon).", "ωB97X-D3(BJ) relaxations of an anion, with its vibrations, and its single points in four functionals and with spin–orbit coupling, in PySCF, 2 runs (1 to 4 atoms): 13 to 412 s each on 4 vCPUs (AMD EPYC).", "ωB97X-D3(BJ) relaxations of an anion, in PySCF (11 atoms): 216 s on 4 vCPUs (AMD EPYC)."]}